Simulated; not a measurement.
{"formula": "Mg3Pt3Ga2", "space_group": "P6_3/mcm", "property": "orbital make-up of the electronic states", "method": {"name": "r²SCAN, with Löwdin's projections of the states", "program": "our DFT code", "known_error": "In our tests on 61 crystals, our DFT code and VASP agreed within 0.05 eV on a centre and 1 point on a share nine times in ten, but another choice of orbitals often changes a share by 10 to 60% of itself, and typically moves a centre by 0.1 eV, or by 0.3 for an early metal's d and 0.7 for a metal's p."}, "notes": ["Our DFT code projects the states on free atoms' orbitals, made orthogonal by Löwdin's method, and our own script averages over energy, so counts and shares are approximate.", "A shell's centre is the mean energy of the middle 80% of its filled states, over all its element's atoms, and its marks are the means around their 10% and 90% points. Its count includes its share of the bonds, so a formally empty shell has one too.", "Energies are from the Fermi level, and states are counted down to −12 eV, or −17 for Ga 4s and Ga 4p. A shell may have gaps between its marks, so its centre is a mean and needn't be a level. Weight in a distant band can pull a mark far out, and the centre too.", "Densities of states are of both spins, and are converged to about 5%, except beside narrow peaks and in dips. Those at the Fermi level are averaged over about 0.1 eV, so beside a steep edge they take in its tail.", "These states are calculated without spin–orbit coupling, which would split Pt 5d."], "caution": "Some of these results are doubtful; see the notes after them.", "values": {"filled_shells": {"Pt 5d": {"electrons_per_atom": 9.3, "centre_eV": -3.46, "lower_mark_eV": -5.0, "upper_mark_eV": -1.8}, "Ga 4s": {"electrons_per_atom": 1.2, "centre_eV": -7.29, "lower_mark_eV": -10.2, "upper_mark_eV": -1.5}, "Ga 4p": {"electrons_per_atom": 2.5, "centre_eV": -4.44, "lower_mark_eV": -8.1, "upper_mark_eV": -0.7}}, "states_at_the_fermi_level_per_eV_per_atom": 0.29, "mean_states_per_eV_per_atom_in_ranges_from_the_fermi_level": {"−1.5 to 0 eV": 0.4, "−0.3 to 0 eV": 0.39, "0 to 0.3 eV": 0.31, "0 to 1.5 eV": 0.28}, "shares_at_the_fermi_level_percent": {"Ga 4p": 26, "Pt 5d": 23, "Ga 4s": 6, "the rest": 45}, "states_at_the_fermi_level_per_eV_per_atom_of_its_element": {"Pt 5d": 0.18, "Ga 4s": 0.073, "Ga 4p": 0.31}}, "structure": {"cell": {"a": 7.673, "c": 5.212}, "sites": [["Mg", "6g", 0.2487, 0, 0.25], ["Pt", "6g", 0.6, 0, 0.25], ["Ga", "4d", "1/3", "2/3", 0]], "relaxed_in": "r²SCAN", "starting_structure": "a calculated one from the Alexandria database"}, "ground_state": {"method": "r²SCAN", "program": "our DFT code", "energy_above_hull_meV_per_atom": 115, "magnetic_order": "none"}, "notes_on_the_results": {"notes": ["Within 1.5 eV of the Fermi level the density of states, per eV and atom and averaged over about 0.1 eV, is highest (0.57) at −1.40 eV. It stays above half of that from −1.78 to −0.08 eV, which reaches beyond those 1.5 eV. Within 1.5 eV of the Fermi level it is lowest (0.24) at +0.85 eV.", "The rest of the states lies in shells that aren't named, such as most elements' outer s, or in no orbital, as between the atoms. At the Fermi level it is so large that the named shells are a poor description. Most metals' empty p shells aren't projected on, so their neighbours' counts and shares take in part of that weight."]}, "run_times": {"this_property": ["Our DFT code, r²SCAN single point with density of states (16 atoms, 252 k-points, 1,300-point k-mesh for the density of states): 44 s on 16 vCPUs (Intel Xeon)."]}}